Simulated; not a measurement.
{"formula": "TiMo", "space_group": "Cmmm", "property": "magnetic ground state among collinear orders", "method": {"name": "r²SCAN", "program": "dft", "known_error": "On metals with no moment on V to Ni or in an f shell in our tests, it told rightly whether a magnet has a net moment or is an antiferromagnet in 4 of 7, gave moments to 7 of 18 that have no magnetic order, and made weak magnets' moments several times too large. Its competing phases and elements may have used any of our builds. Put on one zero, their energies agreed within 0.13 meV per atom in nine of ten, but about one magnetic run in fifty ended in another state."}, "notes": ["The moments are spins alone, and a site's is that within a sphere whose radius is about 0.4 of its atom's shortest bond.", "A label such as Ti1 counts that element's sites, in the structure's order.", "The polarisation is averaged over about 0.1 eV.", "r²SCAN can give a metal moments that are too large, or that the real one lacks, and can choose the wrong order."], "caution": "Some of these results are doubtful; see the notes after them.", "values": {"magnetic_order": "ferromagnetic", "kind_of_order_is_decided_in_this_method": false, "net_moment_μB_per_formula_unit": 0.43, "magnetisation_T": 0.16, "site_moments_μB": {"Ti1": 0.91, "Ti2": 0.29, "Ti3": 0.27, "Mo1": -0.4, "Mo2": -0.05}, "spin_polarisation_at_fermi_level_percent": 15, "list_of_orders": [{"order": "spins opposed in all of the Mo1–Ti1 pairs at 3.15 Å, none of the Ti1–Ti1 pairs at 4.45 Å and all at 8.38 Å", "energy_meV_per_magnetic_atom": -8.4}, {"order": "spins opposed in all of the Mo1–Ti1 pairs at 3.15 Å, none of the Ti1–Ti1 pairs at 4.45 Å and half at 8.38 Å", "energy_meV_per_magnetic_atom": -3.1}, {"order": "parallel spins", "energy_meV_per_magnetic_atom": 0}]}, "structure": {"cell": {"a": 4.446, "b": 16.172, "c": 4.449}, "sites": [["Ti", "2a", 0, 0, 0], ["Ti", "4i", 0, 0.3973, 0], ["Ti", "4j", 0, 0.1029, 0.5], ["Mo", "2c", 0.5, 0, 0.5], ["Mo", "4i", 0, 0.2038, 0], ["Mo", "4j", 0, 0.2955, 0.5]], "relaxed_in": "r²SCAN", "starting_structure": "a calculated one from the Open Quantum Materials Database"}, "ground_state": {"method": "r²SCAN", "program": "dft", "energy_above_hull_meV_per_atom": 44}, "notes_on_the_results": {"notes": ["By their coarse meshes of k-points, the list's energies can be several meV off.", "Another structure of this formula, one from Alexandria in space group Imma, lies 37 meV per atom below the crystal.", "The magnetic order is undecided, since the lowest states are too close to rank with confidence. One of them has opposed spins and no net moment, and the values are for another. The opposed moments on Mo are too small to count in the order's name, and over 0.5 μB they would make it ferrimagnetic.", "This is the lowest state found from ten collinear starts. The list's distances and energies, per magnetic atom, are from rougher runs with fewer k-points, on the structure relaxed from parallel spins. With the full k-points, and relaxed only where that promised a gain, the best other state lies 2.8 meV per magnetic atom higher. The list leaves out further states, from +80 up. The atoms that count as magnetic here are 1/5 of the Ti."]}}